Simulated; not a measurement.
{"formula": "SrSeO3", "space_group": "P2_1/m", "property": "point defect", "of": {"defect": "N on O's site", "site": ["O", "2e", 0.8275, 0.25, 0.8899]}, "method": {"name": "r²SCAN supercell at one k-point, searched from several starting structures in PBEsol, corrected for its size, and set against HSE06's band edges", "program": "VASP 6.6.1, with our DFT code for the band edges and the permittivity, and pydefect 0.10.1 for the correction", "known_error": "Twenty-four acceptors' levels were 0.26 eV from measured ones on average, and mostly too deep; formation energies were 0.5 eV off for Schottky and Frenkel pairs, nearly all in halides, and a like calculation of neutral oxygen vacancies was 0.8 eV off."}, "notes": ["Charges from +1 to −1 were calculated, in a supercell of 60 atoms whose images lie 10.5 Å apart. There, at one mean-value k-point, away from Γ, VASP relaxed eleven defect structures with PBEsol, and then, with r²SCAN, the best at each charge that the defect held. A relaxation stops, often at its first step in the second functional, once it is predicted to gain under 4 meV more in the first or 8 meV in the second, and that gain is counted. One that runs out of steps may have up to 50 meV left. The size correction (after Kumagai and Oba) uses a static permittivity of 7.7 to 18.5 by axis. Of two sites it is on the one that is lowest at a charge of −1, by 0.04 eV in PBEsol. Its other charges were started only there, and on another site its levels may differ.", "N₂ and O₂ are taken as no richer than at 1000 K and 1 bar, and all else is at 0 K.", "The remaining notes are on the crystal's structure and ground state.", "The gap in r²SCAN is typically 20 to 30% too narrow, by our tests."], "caution": "Some of these results are doubtful; see the notes after them.", "values": {"host_band_gap_eV": 5.15, "stable_charges": [1, 0, -1], "transition_levels": [{"charges": "+1/0", "above_valence_band_eV": 1.48, "below_conduction_band_eV": 3.67}, {"charges": "0/-1", "above_valence_band_eV": 2.04, "below_conduction_band_eV": 3.1}], "formation_energy_with_fermi_level_at_valence_band_top_eV": {"+1": 2.38, "0": 3.86, "-1": 5.9}, "formation_energy_with_fermi_level_in_mid_gap_eV": 3.33, "growth_for_these_energies": {"favours_the_defect": "most", "chemical_potentials_from_elements_at_0_K_eV": {"N": -1.03, "O": -1.84}, "in_equilibrium_with": ["N₂ gas at 1000 K and 1 bar", "solid SrSe from the Materials Project"]}, "unpaired_electrons": {"+1": 0, "0": 1, "-1": 0}, "capture_of_a_carrier": {"charge_before": 0, "captures": "electron", "zero_phonon_line_eV": 3.1, "relaxation_energy_eV": 0.92, "mean_phonon_energy_meV": 52, "huang_rhys_factor": 17.8, "classical_barrier_to_nonradiative_capture_eV": 1.3, "emission_peak_if_radiative_eV": 2.18, "emission_width_at_300_K_eV": 0.59}}, "structure": {"cell": {"a": 4.469, "b": 5.476, "c": 6.55, "beta": 107.23}, "sites": [["Sr", "2e", 0.1563, 0.25, 0.2997], ["Se", "2e", 0.4326, 0.25, 0.8422], ["O", "2e", 0.8275, 0.25, 0.8899], ["O", "4f", 0.3222, 0.0103, 0.6708]], "relaxed_in": "r²SCAN", "starting_structure": "a measured one from the Crystallography Open Database"}, "ground_state": {"method": "r²SCAN", "program": "our DFT code", "energy_above_hull_meV_per_atom": 0, "magnetic_order": "none"}, "notes_on_the_results": {"notes": ["Aligned by the mean electrostatic potential, HSE06's valence-band top lies 0.60 eV below r²SCAN's, and its conduction-band bottom 0.34 eV above r²SCAN's, whose gap is 4.21 eV with the supercell's settings. Unless it is said below, a deep level stays put while those edges move, so its depth changes by that edge's shift.", "At a charge of −1, it has 1 Se at 1.70 Å, where O had 1 Se at 1.70 Å. At a charge of 0, with one unpaired electron and 69% of the atoms' spin on one N, it has 1 Se at 1.71 Å, where O had 1 Se at 1.70 Å. At a charge of +1, it has 2 Se at 1.76 to 1.87 Å and 1 Sr at 2.61 Å, where O had 1 Se at 1.70 Å and 1 Sr at 2.65 Å, and lies 0.7 Å off the site, and one O atom has moved 1.1 Å towards the defect's site.", "At a charge of 0 the defect can capture an electron from the conduction-band bottom, which frees 3.10 eV. The atoms then move, by 3.2 amu^½ Å in mass-weighted distance, and give 0.92 eV to phonons, so the emission peaks at 2.18 eV. Of that relaxation, 0.44 eV is the correction for the cell's size, mostly for the ions' polarisation beyond it. The motion and its forces are only those within the cell. By the forces that set off that motion, the phonons' mean energy is 52 meV, and so the Huang–Rhys factor is 18. That makes the band 0.51 eV wide at half its height in the cold, and 0.59 eV at 300 K. The two states' parabolas cross 1.3 eV up, which is the classical barrier to capture without light. Any error in HSE06's gap passes into these energies. Stiff modes rule the phonons' mean energy, so the Huang–Rhys factor is a lower bound. The electron is taken from its band's edge, though by this method it first traps itself in this crystal, by 0.86 eV, which would lower the zero-phonon line by as much. In our tests in GaN, this method's emission peaks were 0.15 to 0.9 eV too low.", "Only the nearest neighbours are listed, so longer bonds may be left out. HSE06 often makes so wide a gap too narrow, by a few tenths of an eV or, in the widest, by over 2 eV, so levels may lie further from one edge or both than is given, and one just inside the true gap may be missed. The edges' error also passes into the formation energies of charged states, and of those with a shallow or localised carrier."]}, "run_times": {"this_property": ["Our DFT code, r²SCAN single point (10 atoms, 60 k-points): 7 s on 4 vCPUs (AMD EPYC).", "Our DFT code, HSE06 single point with band energies (10 atoms, 36 k-points, bands at 2 k-points): 23 s on 16 vCPUs (AMD EPYC).", "Our DFT code, r²SCAN single point with band energies (10 atoms, 144 k-points, bands at 4 k-points): 6 s on 4 vCPUs (AMD EPYC).", "Our DFT code, r²SCAN DFPT Γ-point phonons, permittivity and Born charges with their ground state (10 atoms, 60 k-points, further k-points of its own for the field's response): 18 s on 16 vCPUs (AMD EPYC).", "pydefect, finite-size charge corrections, 12 runs: 2 s each on 4 vCPUs (Intel Xeon), summing to 24 s.", "Its runs, timed or not, include those on the perfect crystal, and any on an element, but not those behind its hull of competing phases."]}}